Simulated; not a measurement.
{"formula": "Sc3Mg2Zn2", "space_group": "C2/m", "property": "optical response and colour of a metal", "method": {"name": "r²SCAN", "program": "dft", "known_error": "In our tests on 21 metals, its reflectance near 633 nm missed the measured one by 4 percentage points in the median, but by 19 to 28 in copper, TiN and AuAl₂, and in an earlier test by 38 in VN."}, "notes": ["The spectrum is that of independent particles, without local fields or spin–orbit coupling. The free electrons' damping isn't calculated, but taken as 0.1 eV. The transitions between bands are smeared by 0.1 eV, and their lifetimes, which would smooth peaks and dips, are left out.", "A reflectance is a flat surface's at normal incidence, and the colour is that of its mirror reflection in daylight. They and ε are means over polarisations. The film is free-standing and has that mean ε, and the sunlight is AM1.5G. The sphere is far smaller than the wavelength, and a value for a range is a mean over photon energy.", "The lowest plasmon is taken as the first energy at which ε₁ rises through zero with an ε₂ under 2, or under 5 if that zero is sharp. The strongest peak of energy loss can lie far higher. Over 8 eV ε₁ often grazes zero, so the plasmon can be many eV wide, and another zero could have counted. Its energy hasn't been tested against measurement."], "structure": {"cell": {"a": 10.054, "b": 4.633, "c": 6.124, "beta": 91.94}, "sites": [["Sc", "2a", 0, 0, 0], ["Sc", "4i", 0.3841, 0, 0.3224], ["Mg", "4i", 0.3062, 0, 0.8165], ["Zn", "4i", 0.1117, 0, 0.4277]], "relaxed_in": "r²SCAN", "starting_structure": "a calculated one from the Alexandria database"}, "values": {"unscreened_plasma_energy_of_free_electrons_eV": 3.22, "least_unscreened_plasma_energy_over_polarisations_eV": 2.77, "polarisation_of_plasmon_and_onset": "in the direction in which the crystal conducts best", "lowest_plasmon_eV": 12.59, "interband_onset_eV": null, "reflectance_percent": {"450 nm": 49, "550 nm": 52, "633 nm": 54, "650 nm": 54}, "permittivity_at_633_nm": {"ε1": -2.4, "ε2": 17}, "interband_ε2": {"0.5 eV": 69, "0.75 eV": 36, "1 eV": 29, "1.25 eV": 25, "1.5 eV": 21, "2 eV": 16, "3 eV": 10, "5 eV": 9.3}, "plasmonic_quality_−ε1/ε2_at_633_nm": 0.14, "colour_CIELAB": {"L*": 78, "a*": 0, "b*": 3, "C*": 3}, "sunlight_absorbed_by_an_opaque_piece_percent": 43, "daylight_through_a_10_nm_film_percent": 29, "width_of_hyperbolic_range_eV": 0.0, "absorption_of_a_small_sphere_in_water_um2_per_um3": {"400 to 700 nm": 20, "700 to 1350 nm": 6.6}, "mean_interband_ε2_from_800_to_2500_nm": 32}, "ground_state": {"method": "r²SCAN", "program": "dft", "energy_above_hull_meV_per_atom": 64, "magnetic_order": "none"}, "notes_on_the_results": {"notes": ["The free electrons' plasma energy is 3.22 eV (3.7 nearly perpendicular to the bc plane, 3.1 at 4° from c and 2.8 along b). The plasmon is given for light polarised in the direction in which the crystal conducts best. That polarisation's ε₁ first rises through zero at 3.95 eV, but with an ε₂ of 6.5 that is too damped to count as a plasmon. The lowest zero that is sharp, or has little loss, is the plasmon at 12.59 eV.", "Up to 8 eV, the mean ε₂ of the transitions between bands has a local peak of 10 at 5.2 eV. For light polarised in the direction in which the crystal conducts best, the ε₂ of the transitions between bands is already over 1 at 0.3 eV, the lowest energy that is looked at, so no onset is given. A clear window, in which it stays under 1 just above the plasmon, is looked for only where the plasmon lies under 5 eV.", "At 633 nm, depending on the polarisation, the reflectance runs from 50 to 57%, a contrast of 7 points.", "Between 0.5 and 5 eV, a small sphere of it in water absorbs with its most prominent peak at 4.40 eV, where its cross-section for each volume is 61 μm² per μm³ and ε is −1.2 + 5.1i for the polarisation that absorbs most. The sphere's plasmon needs ε₁ near −3.5 and a small ε₂.", "From 3.92 eV to 4.52 eV, ε₁ is negative for one polarisation and positive for another, and that is the widest of several such stretches. But to count as hyperbolic it has to be larger in size than ε₂ in both, and no such range is 0.05 eV wide. Within that stretch it comes nearest at 4.24 eV, where ε is −2.0 + 5.7i nearly perpendicular to the ab plane and 1.3 + 7.5i at 4° from a."]}, "run_times": {"this_property": ["r²SCAN single point with independent-particle optics (7 atoms, 480 k-points, 240-point k-mesh for the optics, 97 bands, k·p interpolation between the k-points): 73 s on 4 vCPUs (Intel Xeon)."]}}